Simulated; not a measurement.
{"formula": "Mg4In7Sn", "space_group": "P-1", "property": "plasma frequency and Fermi velocity", "method": {"name": "r²SCAN", "program": "The DFT code and BoltzTraP2 26.3.1", "known_error": "In our tests on 28 metals, its plasma frequencies missed the measured ones by 13% in the median and were mostly too high, most of all in the magnets Fe and FeSn, at 1.7 and 2.6 times the measured."}, "notes": ["The sums over the Fermi surface are at 300 K, without spin–orbit coupling. The plasma frequency is Drude's, unscreened. All electrons are taken to have one mean free path λ, which isn't calculated. Correlations that make electrons heavier are left out.", "The remaining notes are on the crystal's structure and ground state.", "The crystal's structure is within 0.1 Å of space group C2/m."], "caution": "Some of these results are doubtful; see the notes after them.", "structure": {"cell": {"a": 4.458, "b": 5.594, "c": 12.868, "alpha": 81.42, "beta": 80.2, "gamma": 66.47}, "sites": [["Mg", "2i", 0.3379, 0.6568, 0.6678], ["Mg", "2i", 0.3395, 0.4046, 0.9173], ["In", "1a", 0, 0, 0], ["In", "2i", 0.0062, 0.2369, 0.7541], ["In", "2i", 0.3221, 0.1906, 0.1629], ["In", "2i", 0.331, 0.9256, 0.4118], ["Sn", "1g", 0, 0.5, 0.5]], "relaxed_in": "r²SCAN", "starting_structure": "a calculated one from the Alexandria database"}, "values": {"plasma_frequency_eV": 6.47, "rms_fermi_velocity_1e5_m_per_s": 9.93, "resistivity_times_mean_free_path_1e-16_ohm_m2": 12.4, "lowest_plasma_frequency_eV": 6.26, "highest_plasma_frequency_eV": 6.58, "resistivity_times_mean_free_path_along_best_axis_1e-16_ohm_m2": 11.8, "resistivity_times_mean_free_path_along_worst_axis_1e-16_ohm_m2": 13.1}, "ground_state": {"method": "r²SCAN", "program": "dft", "energy_above_hull_meV_per_atom": 62, "magnetic_order": "none"}, "notes_on_the_results": {"notes": ["The plasma frequency is 6.58 eV at 8° from a, 6.56 at 23° from b and 6.26 at 18° from the normal to the ab plane, with a root mean square of 6.47. On their own k-mesh, these sums have 0.39 states per eV and atom at the Fermi level.", "The resistivity times λ is 11.8 × 10⁻¹⁶ Ω m² along a, 12.2 at 22° from the normal to the ac plane and 13.1 at 16° from the normal to the ab plane, with a harmonic mean of 12.4.", "These figures aren't quite converged: between the two densest k-meshes that were used, the lowest, the middle and the highest plasma frequency differ by 0.31, 0.29 and 0.13 eV, and their root mean square by 4%.", "A check of the slopes at some points suggests that the interpolation makes the plasma frequency about 4% too low."]}, "run_times": {"this_property": ["r²SCAN single point with band energies, 14 runs (12 atoms, 189 k-points): from 18 s (bands at 155 k-points) to 81 s (bands at 1,901 k-points) on 16 vCPUs (AMD EPYC), summing to 11 min.", "BoltzTraP2, band interpolation and Boltzmann transport, 3 runs (12 atoms): from 9 s (9 bands, 155 irreducible k-points) to 15 s (10 bands, 1,135 irreducible k-points) on 4 vCPUs (AMD EPYC), summing to 38 s.", "BoltzTraP2, band interpolation and Boltzmann transport, 2 runs (12 atoms, 10 bands): 30 s (3,242 irreducible k-points) and 4.2 min (9,504 irreducible k-points) on 32 vCPUs (AMD EPYC).", "Together these used 5.6 vCPU-hours."]}}